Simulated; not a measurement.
{"formula": "KSb2(PO4)(SO4)2", "space_group": "P-1", "property": "infrared spectrum", "method": {"name": "r²SCAN, from the harmonic vibrations at Γ and the Born charges", "program": "dft", "known_error": "In our tests of r²SCAN on 200 measured infrared and Raman lines of 41 crystals, half of the frequencies were within 1.6% and nine in ten within 7%, soft ones worst, but no intensity was compared with a measurement."}, "notes": ["By symmetry, the optical modes are 54Ag, seen in Raman spectra alone; and 51Au, seen in infrared spectra alone.", "Only a few kinds of bond are examined in naming a mode's motion, so it may also stretch others.", "The lines are at their harmonic, transverse frequencies. Stability away from Γ wasn't calculated. Intensities are areas, averaged over directions and for a mole of the formula as it's written. A relative one has the largest as 100, and is null where symmetry forbids the line. Only the main shares of the kinetic energy are given.", "The values leave out spin–orbit coupling.", "The remaining notes are on the crystal's structure and ground state.", "The gap in r²SCAN is typically 20 to 30% too narrow, by our tests."], "structure": {"cell": {"a": 5.175, "b": 7.951, "c": 12.629, "alpha": 82.52, "beta": 87.62, "gamma": 86.72}, "sites": [["K", "2i", 0.2266, 0.3402, 0.1492], ["Sb", "2i", 0.2799, 0.2332, 0.4622], ["Sb", "2i", 0.3121, 0.1968, 0.8324], ["P", "2i", 0.2336, 0.5347, 0.6429], ["S", "2i", 0.2027, 0.8882, 0.3399], ["S", "2i", 0.2395, 0.7791, 0.0188], ["O", "2i", -0.0018, 0.6904, 0.0577], ["O", "2i", 0.0137, 0.3478, 0.36], ["O", "2i", 0.0715, 0.1074, 0.6877], ["O", "2i", 0.2102, 0.4263, 0.7529], ["O", "2i", 0.2224, 0.8321, 0.4557], ["O", "2i", 0.243, 0.9445, 0.0569], ["O", "2i", 0.2493, 0.4357, 0.5476], ["O", "2i", 0.2708, 0.7799, 0.9042], ["O", "2i", 0.3135, 0.0559, 0.3112], ["O", "2i", 0.3543, 0.7611, 0.2803], ["O", "2i", 0.4643, 0.667, 0.072], ["O", "2i", 0.475, 0.6385, 0.6444]], "relaxed_in": "r²SCAN", "starting_structure": "a calculated one from the Materials Project"}, "values": {"infrared_active_lines": 51, "strongest_line_cm-1": 997, "its_intensity_km_per_mol": 1922, "total_intensity_km_per_mol": 15124, "highest_polar_longitudinal_frequency_cm-1": 1285, "lines": [{"frequency_cm-1": 40, "symmetry": "Ag", "relative_intensity": null, "raman_active": true, "kinetic_energy": "Sb 51%, O 35%"}, {"frequency_cm-1": 42, "symmetry": "Au", "relative_intensity": 0, "raman_active": false, "kinetic_energy": "Sb 48%, O 35%"}, {"frequency_cm-1": 57, "symmetry": "Ag", "relative_intensity": null, "raman_active": true, "kinetic_energy": "Sb 45%, O 33%"}, {"frequency_cm-1": 61, "symmetry": "Ag", "relative_intensity": null, "raman_active": true, "kinetic_energy": "O 33%, K 30%, Sb 28%"}, {"frequency_cm-1": 62, "symmetry": "Au", "relative_intensity": 0, "raman_active": false, "kinetic_energy": "O 42%, Sb 25%"}, {"frequency_cm-1": 67, "symmetry": "Ag", "relative_intensity": null, "raman_active": true, "kinetic_energy": "O 54%, Sb 35%"}, {"frequency_cm-1": 74, "symmetry": "Ag", "relative_intensity": null, "raman_active": true, "kinetic_energy": "K 32%, O 32%, Sb 27%"}, {"frequency_cm-1": 75, "symmetry": "Au", "relative_intensity": 2, "raman_active": false, "kinetic_energy": "K 37%, O 36%, Sb 20%"}, {"frequency_cm-1": 78, "symmetry": "Ag", "relative_intensity": null, "raman_active": true, "kinetic_energy": "O 52%, K 25%, Sb 18%"}, {"frequency_cm-1": 86, "symmetry": "Au", "relative_intensity": 5, "raman_active": false, "kinetic_energy": "O 51%, K 25%, Sb 16%"}, {"frequency_cm-1": 89, "symmetry": "Ag", "relative_intensity": null, "raman_active": true, "kinetic_energy": "K 44%, O 29%, Sb 17%"}, {"frequency_cm-1": 90, "symmetry": "Au", "relative_intensity": 5, "raman_active": false, "kinetic_energy": "O 58%, K 35%"}, {"frequency_cm-1": 93, "symmetry": "Ag", "relative_intensity": null, "raman_active": true, "kinetic_energy": "O 47%, K 26%, Sb 18%"}, {"frequency_cm-1": 95, "symmetry": "Au", "relative_intensity": 10, "raman_active": false, "kinetic_energy": "O 55%, K 26%"}, {"frequency_cm-1": 104, "symmetry": "Au", "relative_intensity": 15, "raman_active": false, "kinetic_energy": "O 58%, K 18%, Sb 16%"}, {"frequency_cm-1": 104, "symmetry": "Ag", "relative_intensity": null, "raman_active": true, "kinetic_energy": "O 73%"}, {"frequency_cm-1": 106, "symmetry": "Au", "relative_intensity": 3, "raman_active": false, "kinetic_energy": "O 40%, K 39%, Sb 16%"}, {"frequency_cm-1": 110, "symmetry": "Ag", "relative_intensity": null, "raman_active": true, "kinetic_energy": "O 58%, Sb 28%"}, {"frequency_cm-1": 113, "symmetry": "Ag", "relative_intensity": null, "raman_active": true, "kinetic_energy": "K 60%, O 21%, Sb 15%"}, {"frequency_cm-1": 114, "symmetry": "Au", "relative_intensity": 7, "raman_active": false, "kinetic_energy": "O 63%, Sb 21%"}, {"frequency_cm-1": 117, "symmetry": "Ag", "relative_intensity": null, "raman_active": true, "kinetic_energy": "Sb 47%, O 39%"}, {"frequency_cm-1": 119, "symmetry": "Au", "relative_intensity": 4, "raman_active": false, "kinetic_energy": "O 45%, Sb 23%, K 23%"}, {"frequency_cm-1": 126, "symmetry": "Au", "relative_intensity": 7, "raman_active": false, "kinetic_energy": "O 71%"}, {"frequency_cm-1": 127, "symmetry": "Ag", "relative_intensity": null, "raman_active": true, "kinetic_energy": "O 42%, Sb 36%, S 15%"}, {"frequency_cm-1": 134, "symmetry": "Au", "relative_intensity": 8, "raman_active": false, "kinetic_energy": "O 45%, K 25%, Sb 15%"}, {"frequency_cm-1": 139, "symmetry": "Ag", "relative_intensity": null, "raman_active": true, "kinetic_energy": "O 75%, S 15%"}, {"frequency_cm-1": 139, "symmetry": "Au", "relative_intensity": 3, "raman_active": false, "kinetic_energy": "O 73%, Sb 15%"}, {"frequency_cm-1": 143, "symmetry": "Au", "relative_intensity": 7, "raman_active": false, "kinetic_energy": "O 62%, Sb 23%"}, {"frequency_cm-1": 143, "symmetry": "Ag", "relative_intensity": null, "raman_active": true, "kinetic_energy": "O 72%, Sb 15%"}, {"frequency_cm-1": 145, "symmetry": "Ag", "relative_intensity": null, "raman_active": true, "kinetic_energy": "O 69%"}, {"frequency_cm-1": 152, "symmetry": "Ag", "relative_intensity": null, "raman_active": true, "kinetic_energy": "O 73%, Sb 18%", "motion": "turns SO₄ groups"}, {"frequency_cm-1": 154, "symmetry": "Au", "relative_intensity": 6, "raman_active": false, "kinetic_energy": "O 71%, Sb 17%"}, {"frequency_cm-1": 155, "symmetry": "Ag", "relative_intensity": null, "raman_active": true, "kinetic_energy": "O 61%, Sb 15%"}, {"frequency_cm-1": 159, "symmetry": "Au", "relative_intensity": 2, "raman_active": false, "kinetic_energy": "O 68%, Sb 22%"}, {"frequency_cm-1": 172, "symmetry": "Au", "relative_intensity": 0, "raman_active": false, "kinetic_energy": "O 82%"}, {"frequency_cm-1": 175, "symmetry": "Ag", "relative_intensity": null, "raman_active": true, "kinetic_energy": "O 83%"}, {"frequency_cm-1": 184, "symmetry": "Ag", "relative_intensity": null, "raman_active": true, "kinetic_energy": "O 60%, Sb 29%"}, {"frequency_cm-1": 192, "symmetry": "Au", "relative_intensity": 9, "raman_active": false, "kinetic_energy": "O 61%, Sb 30%"}, {"frequency_cm-1": 193, "symmetry": "Ag", "relative_intensity": null, "raman_active": true, "kinetic_energy": "O 67%"}, {"frequency_cm-1": 206, "symmetry": "Au", "relative_intensity": 2, "raman_active": false, "kinetic_energy": "O 64%, Sb 21%"}, {"frequency_cm-1": 221, "symmetry": "Ag", "relative_intensity": null, "raman_active": true, "kinetic_energy": "O 67%, Sb 21%"}, {"frequency_cm-1": 235, "symmetry": "Ag", "relative_intensity": null, "raman_active": true, "kinetic_energy": "O 72%, Sb 15%"}, {"frequency_cm-1": 241, "symmetry": "Au", "relative_intensity": 7, "raman_active": false, "kinetic_energy": "O 73%, Sb 22%", "motion": "turns SO₄ groups"}, {"frequency_cm-1": 252, "symmetry": "Ag", "relative_intensity": null, "raman_active": true, "kinetic_energy": "O 65%, Sb 23%"}, {"frequency_cm-1": 254, "symmetry": "Au", "relative_intensity": 4, "raman_active": false, "kinetic_energy": "O 77%"}, {"frequency_cm-1": 263, "symmetry": "Ag", "relative_intensity": null, "raman_active": true, "kinetic_energy": "O 76%, Sb 17%", "motion": "turns SO₄ groups"}, {"frequency_cm-1": 270, "symmetry": "Au", "relative_intensity": 12, "raman_active": false, "kinetic_energy": "O 79%"}, {"frequency_cm-1": 275, "symmetry": "Ag", "relative_intensity": null, "raman_active": true, "kinetic_energy": "O 80%"}, {"frequency_cm-1": 285, "symmetry": "Au", "relative_intensity": 11, "raman_active": false, "kinetic_energy": "O 62%, Sb 24%"}, {"frequency_cm-1": 359, "symmetry": "Au", "relative_intensity": 8, "raman_active": false, "kinetic_energy": "O 74%"}, {"frequency_cm-1": 380, "symmetry": "Ag", "relative_intensity": null, "raman_active": true, "kinetic_energy": "O 73%, Sb 18%"}, {"frequency_cm-1": 398, "symmetry": "Au", "relative_intensity": 9, "raman_active": false, "kinetic_energy": "O 97%"}, {"frequency_cm-1": 408, "symmetry": "Au", "relative_intensity": 4, "raman_active": false, "kinetic_energy": "O 94%", "motion": "bends PO₄ groups"}, {"frequency_cm-1": 411, "symmetry": "Ag", "relative_intensity": null, "raman_active": true, "kinetic_energy": "O 98%"}, {"frequency_cm-1": 413, "symmetry": "Ag", "relative_intensity": null, "raman_active": true, "kinetic_energy": "O 99%", "motion": "bends SO₄ groups"}, {"frequency_cm-1": 420, "symmetry": "Au", "relative_intensity": 0, "raman_active": false, "kinetic_energy": "O 98%", "motion": "bends SO₄ groups"}, {"frequency_cm-1": 422, "symmetry": "Ag", "relative_intensity": null, "raman_active": true, "kinetic_energy": "O 97%"}, {"frequency_cm-1": 424, "symmetry": "Au", "relative_intensity": 4, "raman_active": false, "kinetic_energy": "O 97%", "motion": "bends SO₄ groups"}, {"frequency_cm-1": 433, "symmetry": "Ag", "relative_intensity": null, "raman_active": true, "kinetic_energy": "O 97%", "motion": "bends PO₄ groups"}, {"frequency_cm-1": 453, "symmetry": "Ag", "relative_intensity": null, "raman_active": true, "kinetic_energy": "O 97%", "motion": "bends SO₄ groups"}, {"frequency_cm-1": 461, "symmetry": "Au", "relative_intensity": 2, "raman_active": false, "kinetic_energy": "O 96%", "motion": "bends SO₄ groups"}, {"frequency_cm-1": 482, "symmetry": "Au", "relative_intensity": 6, "raman_active": false, "kinetic_energy": "O 98%", "motion": "bends SO₄ groups"}, {"frequency_cm-1": 488, "symmetry": "Ag", "relative_intensity": null, "raman_active": true, "kinetic_energy": "O 98%", "motion": "bends SO₄ groups"}, {"frequency_cm-1": 528, "symmetry": "Ag", "relative_intensity": null, "raman_active": true, "kinetic_energy": "O 55%, P 41%", "motion": "bends PO₄ groups"}, {"frequency_cm-1": 529, "symmetry": "Au", "relative_intensity": 2, "raman_active": false, "kinetic_energy": "O 57%, P 40%", "motion": "bends PO₄ groups"}, {"frequency_cm-1": 561, "symmetry": "Au", "relative_intensity": 1, "raman_active": false, "kinetic_energy": "O 64%, P 33%", "motion": "bends PO₄ groups"}, {"frequency_cm-1": 564, "symmetry": "Ag", "relative_intensity": null, "raman_active": true, "kinetic_energy": "O 64%, P 32%", "motion": "bends PO₄ groups"}, {"frequency_cm-1": 578, "symmetry": "Au", "relative_intensity": 8, "raman_active": false, "kinetic_energy": "O 76%, S 24%", "motion": "bends SO₄ groups"}, {"frequency_cm-1": 578, "symmetry": "Ag", "relative_intensity": null, "raman_active": true, "kinetic_energy": "O 77%, S 22%", "motion": "bends SO₄ groups"}, {"frequency_cm-1": 586, "symmetry": "Au", "relative_intensity": 4, "raman_active": false, "kinetic_energy": "O 78%, S 21%", "motion": "bends SO₄ groups"}, {"frequency_cm-1": 586, "symmetry": "Ag", "relative_intensity": null, "raman_active": true, "kinetic_energy": "O 77%, S 22%", "motion": "bends SO₄ groups"}, {"frequency_cm-1": 598, "symmetry": "Au", "relative_intensity": 2, "raman_active": false, "kinetic_energy": "O 75%, S 25%", "motion": "bends SO₄ groups"}, {"frequency_cm-1": 602, "symmetry": "Ag", "relative_intensity": null, "raman_active": true, "kinetic_energy": "O 76%, S 23%", "motion": "bends SO₄ groups"}, {"frequency_cm-1": 609, "symmetry": "Au", "relative_intensity": 9, "raman_active": false, "kinetic_energy": "O 79%, S 20%", "motion": "bends SO₄ groups"}, {"frequency_cm-1": 611, "symmetry": "Ag", "relative_intensity": null, "raman_active": true, "kinetic_energy": "O 77%, S 19%", "motion": "bends SO₄ groups"}, {"frequency_cm-1": 617, "symmetry": "Au", "relative_intensity": 4, "raman_active": false, "kinetic_energy": "O 75%, S 21%", "motion": "bends SO₄ groups"}, {"frequency_cm-1": 619, "symmetry": "Ag", "relative_intensity": null, "raman_active": true, "kinetic_energy": "O 77%, S 23%", "motion": "bends SO₄ groups"}, {"frequency_cm-1": 627, "symmetry": "Au", "relative_intensity": 8, "raman_active": false, "kinetic_energy": "O 68%, P 26%", "motion": "bends PO₄ groups"}, {"frequency_cm-1": 636, "symmetry": "Ag", "relative_intensity": null, "raman_active": true, "kinetic_energy": "O 74%, P 21%", "motion": "bends PO₄ groups"}, {"frequency_cm-1": 644, "symmetry": "Au", "relative_intensity": 9, "raman_active": false, "kinetic_energy": "O 84%, S 15%", "motion": "bends SO₄ groups"}, {"frequency_cm-1": 656, "symmetry": "Ag", "relative_intensity": null, "raman_active": true, "kinetic_energy": "O 84%", "motion": "bends SO₄ groups"}, {"frequency_cm-1": 874, "symmetry": "Au", "relative_intensity": 55, "raman_active": false, "kinetic_energy": "O 68%, S 32%", "motion": "stretches S–O"}, {"frequency_cm-1": 881, "symmetry": "Ag", "relative_intensity": null, "raman_active": true, "kinetic_energy": "O 68%, S 32%", "motion": "stretches S–O"}, {"frequency_cm-1": 965, "symmetry": "Au", "relative_intensity": 55, "raman_active": false, "kinetic_energy": "O 84%, S 16%", "motion": "stretches S–O"}, {"frequency_cm-1": 967, "symmetry": "Ag", "relative_intensity": null, "raman_active": true, "kinetic_energy": "O 86%", "motion": "stretches S–O"}, {"frequency_cm-1": 974, "symmetry": "Au", "relative_intensity": 16, "raman_active": false, "kinetic_energy": "O 82%, S 15%", "motion": "stretches S–O"}, {"frequency_cm-1": 976, "symmetry": "Ag", "relative_intensity": null, "raman_active": true, "kinetic_energy": "O 79%, S 20%", "motion": "stretches S–O"}, {"frequency_cm-1": 995, "symmetry": "Ag", "relative_intensity": null, "raman_active": true, "kinetic_energy": "O 64%, P 35%", "motion": "stretches P–O antisymmetrically"}, {"frequency_cm-1": 997, "symmetry": "Au", "relative_intensity": 100, "raman_active": false, "kinetic_energy": "O 63%, P 37%", "motion": "stretches P–O antisymmetrically"}, {"frequency_cm-1": 1011, "symmetry": "Ag", "relative_intensity": null, "raman_active": true, "kinetic_energy": "O 68%, P 22%", "motion": "stretches P–O antisymmetrically"}, {"frequency_cm-1": 1020, "symmetry": "Au", "relative_intensity": 72, "raman_active": false, "kinetic_energy": "O 66%, P 19%"}, {"frequency_cm-1": 1041, "symmetry": "Au", "relative_intensity": 35, "raman_active": false, "kinetic_energy": "O 85%", "motion": "stretches P–O"}, {"frequency_cm-1": 1043, "symmetry": "Ag", "relative_intensity": null, "raman_active": true, "kinetic_energy": "O 78%", "motion": "stretches P–O"}, {"frequency_cm-1": 1048, "symmetry": "Au", "relative_intensity": 52, "raman_active": false, "kinetic_energy": "O 77%, S 16%"}, {"frequency_cm-1": 1053, "symmetry": "Ag", "relative_intensity": null, "raman_active": true, "kinetic_energy": "O 78%", "motion": "stretches P–O"}, {"frequency_cm-1": 1079, "symmetry": "Ag", "relative_intensity": null, "raman_active": true, "kinetic_energy": "O 61%, S 20%, P 19%"}, {"frequency_cm-1": 1080, "symmetry": "Au", "relative_intensity": 54, "raman_active": false, "kinetic_energy": "O 61%, S 20%, P 19%"}, {"frequency_cm-1": 1107, "symmetry": "Au", "relative_intensity": 49, "raman_active": false, "kinetic_energy": "O 58%, S 41%", "motion": "stretches S–O antisymmetrically"}, {"frequency_cm-1": 1111, "symmetry": "Ag", "relative_intensity": null, "raman_active": true, "kinetic_energy": "O 56%, S 44%", "motion": "stretches S–O antisymmetrically"}, {"frequency_cm-1": 1131, "symmetry": "Ag", "relative_intensity": null, "raman_active": true, "kinetic_energy": "O 62%, S 38%", "motion": "stretches S–O antisymmetrically"}, {"frequency_cm-1": 1141, "symmetry": "Au", "relative_intensity": 49, "raman_active": false, "kinetic_energy": "O 60%, S 37%", "motion": "stretches S–O antisymmetrically"}, {"frequency_cm-1": 1163, "symmetry": "Ag", "relative_intensity": null, "raman_active": true, "kinetic_energy": "O 58%, S 29%", "motion": "stretches S–O antisymmetrically"}, {"frequency_cm-1": 1176, "symmetry": "Au", "relative_intensity": 27, "raman_active": false, "kinetic_energy": "O 60%, S 24%, P 16%"}, {"frequency_cm-1": 1248, "symmetry": "Ag", "relative_intensity": null, "raman_active": true, "kinetic_energy": "O 54%, S 46%", "motion": "stretches S–O antisymmetrically"}, {"frequency_cm-1": 1271, "symmetry": "Au", "relative_intensity": 14, "raman_active": false, "kinetic_energy": "O 54%, S 45%", "motion": "stretches S–O antisymmetrically"}]}, "ground_state": {"method": "r²SCAN", "program": "dft", "energy_above_hull_meV_per_atom": 0, "magnetic_order": "none"}, "notes_on_the_results": {"notes": ["The Born charges, as means over directions and each element's atoms, are 1.30 for K, 4.23 for Sb, 4.23 for P, 3.74 for S and −1.79 for O. A line's dipole needn't follow from the mean Born charges, since their principal values run from 3.02 to 5.12 for Sb, from 2.33 to 4.62 for S and from −3.92 to −0.82 for O."]}, "run_times": {"this_property": ["r²SCAN DFPT Γ-point phonons, permittivity and Born charges with their ground state (36 atoms, 24 k-points, further k-points of its own for the field's response): 3.5 min on 16 vCPUs (Intel Xeon)."]}}